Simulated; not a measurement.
{"material": "amorphous Al₀.₅B₀.₅O₀.₉₁N₀.₃₉ on 4H-SiC", "family": "amorphous insulators on GaN and silicon carbide", "design": {"channel": "4H-SiC", "host": "B", "guest": "Al", "share": 0.5, "nitrogen": 0.3}, "what": "one cell of amorphous Al₀.₅B₀.₅O₀.₉₁N₀.₃₉", "formula": "Al29B29N22O54", "method": "Quenched from the melt with the learned potential PET-MAD, which also gave the vibrations, and relaxed with its cell in r²SCAN (our DFT code). The gap with vibrations is from one snapshot, so its difference from the gap at rest is noisy. A gap is at Γ. It passes over one filled level for every 20 anions, and up to as many empty ones that are spread over fewer than ten atoms. The optical permittivity is from r²SCAN in VASP.", "check_against_measurements": {"summary": "Barriers for holes were compared with 18 photoemission values from three groups, mostly of simple oxides on GaN. A change of insulator within one group's values was 0.63 eV off, against 1.03 eV for predicting no change, but among the metal oxides alone it was hardly better than predicting no change. Barriers for electrons failed the same check (1.6 eV off, no better than no change), and oxynitrides, the interface's own dipole and the other properties are unchecked.", "properties": {"barrier for holes": {"bar": "missed, with an error in a change of 0.63 eV, where 0.5 was allowed and predicting no change gives 1.03", "least_change_taken_as_resolved": "0.65 eV"}}, "failed": {"barrier for electrons": "an error in a change of 1.63 eV, against a bar of 0.50 and 1.60 for predicting no change"}}, "known_limit": "Against 12 measured cases on GaN and SiC, ten of this method's conduction edges were within about 0.8 eV, as often high as low. MgO's was about 3 eV too low, and that of an oxide of Al and Ti 1.5 eV too high. So a change in the barrier for electrons between insulators was no better than predicting none.", "caveats": ["By our own rule, a cell is partly crystallised if its cations' strongest Bragg peak is over half a perfect crystal's. Glassy ones have 0.15 to 0.4 of it, and some lie between.", "The hybrid's gaps of these glasses can miss those of real films by about 2 eV either way. Silica's is 9.9 eV against a measured 8.9 (Afanas'ev and Stesmans, 2000), and MgO's barriers on GaN are 2.3 eV for holes and 0.1 for electrons, against a measured 1.2 and 2.8 (Supardan and colleagues, 2019)."], "quench_ps": 13.8, "partly_crystallised": false, "density_g_cm3": 2.247, "optical_permittivity_zz": 2.578, "gap_ev": {"r2scan": 3.887, "hse06": 4.819, "dielectric_dependent_pbe0": 6.769, "dielectric_dependent_pbe0_with_vibrations": 6.667}, "cations": {"Al": {"anions_around": 4.414, "median_bond_angstrom": 1.814}, "B": {"anions_around": 2.931, "median_bond_angstrom": 1.42}}, "largest_force_left_ev_angstrom": 0.045, "structure_from_learned_potential": {"lattice_angstrom": [[11.878, 0.0, 0.0], [0.0, 11.878, 0.0], [0.0, 0.0, 11.878]], "sites_fractional": [["O", 0.7566, 0.1, 0.3028], ["O", 0.5708, 0.8554, 0.9433], ["N", 0.2958, 0.1707, 0.8906], ["B", 0.8465, 0.7221, 0.9547], ["O", 0.0094, 0.9683, 0.5252], ["Al", 0.5196, 0.2319, 0.4231], ["Al", 0.4192, 0.8704, 0.3995], ["O", 0.5301, 0.3037, 0.5545], ["O", 0.9822, 0.1528, 0.2482], ["O", 0.1569, 0.7597, 0.8705], ["O", 0.2388, 0.2407, 0.1985], ["Al", 0.1572, 0.2293, 0.943], ["Al", 0.9752, 0.1234, 0.8407], ["O", 0.9071, 0.8579, 0.683], ["Al", 0.4303, 0.3534, 0.6512], ["Al", 0.5384, 0.5652, 0.7884], ["O", 0.2714, 0.829, 0.1291], ["Al", 0.3595, 0.722, 0.1844], ["N", 0.7518, 0.026, 0.5414], ["B", 0.1821, 0.5481, 0.2287], ["Al", 0.8214, 0.9727, 0.9506], ["O", 0.1313, 0.4911, 0.6795], ["O", 0.738, 0.6961, 0.9404], ["O", 0.4397, 0.7005, 0.0679], ["O", 0.7746, 0.9618, 0.8], ["Al", 0.0354, 0.7358, 0.3316], ["N", 0.8009, 0.5139, 0.0181], ["O", 0.9269, 0.1855, 0.4684], ["B", 0.559, 0.4737, 0.0654], ["O", 0.2944, 0.386, 0.6282], ["O", 0.4464, 0.2329, 0.7557], ["O", 0.8975, 0.1235, 0.6996], ["Al", 0.0414, 0.0128, 0.0709], ["B", 0.0801, 0.1045, 0.2776], ["B", 0.7394, 0.399, 0.0256], ["O", 0.8142, 0.3266, 0.2899], ["O", 0.9179, 0.7645, 0.2392], ["N", 0.9819, 0.7271, 0.4727], ["B", 0.827, 0.528, 0.1439], ["Al", 0.2635, 0.207, 0.3401], ["B", 0.193, 0.3346, 0.1507], ["B", 0.8151, 0.5124, 0.5259], ["B", 0.1676, 0.7319, 0.755], ["N", 0.6096, 0.1089, 0.6855], ["O", 0.7005, 0.9542, 0.0496], ["Al", 0.7539, 0.119, 0.7505], ["B", 0.1206, 0.3869, 0.3326], ["N", 0.1048, 0.3, 0.6059], ["O", 0.387, 0.1853, 0.4009], ["N", 0.747, 0.8959, 0.2706], ["N", 0.7415, 0.5258, 0.233], ["N", 0.1376, 0.1139, 0.3856], ["Al", 0.0003, 0.5546, 0.7089], ["O", 0.5805, 0.3163, 0.3248], ["B", 0.9053, 0.5431, 0.9326], ["N", 0.2741, 0.7422, 0.6963], ["Al", 0.0224, 0.7866, 0.9384], ["Al", 0.8981, 0.0645, 0.5586], ["B", 0.6476, 0.0812, 0.5717], ["O", 0.4797, 0.6932, 0.7358], ["O", 0.3735, 0.8177, 0.5287], ["O", 0.5642, 0.9087, 0.3818], ["B", 0.3678, 0.2527, 0.8467], ["O", 0.6787, 0.6855, 0.3502], ["N", 0.1566, 0.4296, 0.2263], ["O", 0.1708, 0.3383, 0.039], ["Al", 0.8648, 0.1958, 0.3308], ["O", 0.0602, 0.1199, 0.976], ["O", 0.7347, 0.3007, 0.7287], ["O", 0.3249, 0.9723, 0.9514], ["Al", 0.0176, 0.8207, 0.5894], ["Al", 0.6862, 0.0025, 0.3988], ["N", 0.0655, 0.2465, 0.8163], ["N", 0.9023, 0.562, 0.5913], ["Al", 0.7911, 0.4012, 0.825], ["B", 0.3773, 0.7326, 0.7653], ["O", 0.177, 0.856, 0.5549], ["B", 0.6304, 0.8648, 0.0369], ["N", 0.4304, 0.4522, 0.0601], ["B", 0.4031, 0.4521, 0.9355], ["O", 0.122, 0.6284, 0.2826], ["B", 0.2781, 0.803, 0.5876], ["O", 0.1016, 0.8854, 0.0187], ["Al", 0.8945, 0.453, 0.307], ["Al", 0.1394, 0.9611, 0.4444], ["Al", 0.6455, 0.366, 0.6279], ["N", 0.4452, 0.0393, 0.8096], ["O", 0.3649, 0.7882, 0.8708], ["O", 0.1292, 0.0339, 0.1912], ["N", 0.5996, 0.5844, 0.0335], ["B", 0.783, 0.2054, 0.9923], ["O", 0.7278, 0.4452, 0.542], ["O", 0.3021, 0.9451, 0.3478], ["N", 0.9457, 0.6543, 0.9603], ["N", 0.6353, 0.3853, 0.0868], ["Al", 0.6099, 0.7974, 0.2861], ["B", 0.0778, 0.2698, 0.71], ["O", 0.9679, 0.9714, 0.8393], ["Al", 0.2455, 0.8449, 0.9722], ["B", 0.5494, 0.6854, 0.0681], ["O", 0.1897, 0.3254, 0.4015], ["Al", 0.0665, 0.2477, 0.4658], ["B", 0.8352, 0.8289, 0.259], ["O", 0.898, 0.9973, 0.0869], ["B", 0.1812, 0.4002, 0.6356], ["O", 0.6147, 0.7801, 0.1203], ["B", 0.3598, 0.5148, 0.1213], ["N", 0.2916, 0.5818, 0.1803], ["O", 0.587, 0.1052, 0.4724], ["N", 0.8415, 0.5644, 0.4107], ["O", 0.3622, 0.3605, 0.8803], ["O", 0.1073, 0.8655, 0.3267], ["O", 0.7534, 0.1633, 0.0917], ["O", 0.8223, 0.1275, 0.9046], ["N", 0.9182, 0.4901, 0.8281], ["O", 0.675, 0.5224, 0.8504], ["Al", 0.2129, 0.9159, 0.2356], ["Al", 0.4553, 0.9049, 0.8796], ["Al", 0.6764, 0.3756, 0.2392], ["O", 0.0125, 0.3822, 0.3754], ["B", 0.9186, 0.6314, 0.4924], ["B", 0.8827, 0.9275, 0.7652], ["O", 0.9346, 0.5114, 0.1757], ["B", 0.5048, 0.1205, 0.744], ["O", 0.4241, 0.5435, 0.8775], ["O", 0.5356, 0.4506, 0.6947], ["N", 0.788, 0.3176, 0.9567], ["O", 0.4497, 0.765, 0.2916], ["O", 0.8775, 0.8333, 0.9546], ["O", 0.0667, 0.7051, 0.704], ["Al", 0.7731, 0.0326, 0.1666], ["B", 0.7484, 0.5989, 0.3306], ["B", 0.7025, 0.5836, 0.9617], ["B", 0.3482, 0.0652, 0.8811]]}, "structure_after_r2scan": {"lattice_angstrom": [[11.781, 0.164, 0.103], [0.164, 12.082, 0.058], [0.103, 0.058, 11.777]], "sites_fractional": [["O", 0.756, 0.1016, 0.3025], ["O", 0.5607, 0.8696, 0.9432], ["N", 0.283, 0.1764, 0.877], ["B", 0.8425, 0.7214, 0.9458], ["O", 0.0118, 0.9685, 0.5202], ["Al", 0.5205, 0.2298, 0.4232], ["Al", 0.419, 0.8716, 0.4018], ["O", 0.5324, 0.2991, 0.556], ["O", 0.9815, 0.1538, 0.2437], ["O", 0.1511, 0.7626, 0.8703], ["O", 0.2328, 0.2411, 0.1915], ["Al", 0.1461, 0.2334, 0.94], ["Al", 0.971, 0.1241, 0.8409], ["O", 0.914, 0.8624, 0.6868], ["Al", 0.4351, 0.3505, 0.6579], ["Al", 0.5351, 0.5445, 0.7988], ["O", 0.2751, 0.8378, 0.1242], ["Al", 0.3601, 0.7292, 0.1827], ["N", 0.7545, 0.0237, 0.5384], ["B", 0.18, 0.552, 0.2308], ["Al", 0.8185, 0.9739, 0.9488], ["O", 0.1317, 0.4859, 0.6737], ["O", 0.7367, 0.6916, 0.9237], ["O", 0.4422, 0.7032, 0.0663], ["O", 0.7726, 0.9669, 0.799], ["Al", 0.0323, 0.7386, 0.3314], ["N", 0.8054, 0.5151, 0.0165], ["O", 0.9261, 0.1869, 0.4661], ["B", 0.5674, 0.4822, 0.0746], ["O", 0.2961, 0.3734, 0.6353], ["O", 0.455, 0.2386, 0.7695], ["O", 0.8989, 0.1217, 0.6964], ["Al", 0.0378, 0.0145, 0.0705], ["B", 0.0812, 0.1067, 0.2741], ["B", 0.7476, 0.4026, 0.0263], ["O", 0.8187, 0.3296, 0.2899], ["O", 0.9181, 0.7685, 0.2337], ["N", 0.9742, 0.7312, 0.4727], ["B", 0.8288, 0.5296, 0.1425], ["Al", 0.2655, 0.2045, 0.3317], ["B", 0.1916, 0.3381, 0.145], ["B", 0.8198, 0.5117, 0.5253], ["B", 0.164, 0.7302, 0.7553], ["N", 0.6127, 0.1126, 0.6867], ["O", 0.693, 0.9613, 0.0483], ["Al", 0.7544, 0.1323, 0.7509], ["B", 0.1273, 0.387, 0.3309], ["N", 0.1043, 0.297, 0.6043], ["O", 0.3935, 0.1813, 0.3845], ["N", 0.7441, 0.9008, 0.2661], ["N", 0.7415, 0.5272, 0.2342], ["N", 0.1388, 0.1152, 0.3815], ["Al", 0.0021, 0.5551, 0.7071], ["O", 0.5855, 0.3178, 0.3306], ["B", 0.9081, 0.5439, 0.9308], ["N", 0.2736, 0.7392, 0.6985], ["Al", 0.017, 0.785, 0.9457], ["Al", 0.8995, 0.0645, 0.5547], ["B", 0.6502, 0.079, 0.5727], ["O", 0.4708, 0.6699, 0.7541], ["O", 0.3776, 0.8178, 0.5333], ["O", 0.5625, 0.9115, 0.3809], ["B", 0.3775, 0.2452, 0.8669], ["O", 0.6814, 0.691, 0.3454], ["N", 0.1653, 0.4331, 0.2247], ["O", 0.1639, 0.3426, 0.0333], ["Al", 0.863, 0.1962, 0.3286], ["O", 0.0575, 0.1202, 0.9744], ["O", 0.7394, 0.2983, 0.7294], ["O", 0.3062, 0.9772, 0.9339], ["Al", 0.0178, 0.8219, 0.586], ["Al", 0.6851, 0.0028, 0.3981], ["N", 0.049, 0.2518, 0.8166], ["N", 0.9008, 0.5652, 0.5919], ["Al", 0.7981, 0.3995, 0.8231], ["B", 0.3734, 0.726, 0.7724], ["O", 0.1771, 0.852, 0.5546], ["B", 0.6244, 0.8734, 0.0342], ["N", 0.441, 0.4603, 0.0846], ["B", 0.42, 0.4194, 0.9665], ["O", 0.1111, 0.6233, 0.2879], ["B", 0.2795, 0.7998, 0.5903], ["O", 0.0938, 0.8836, 0.0228], ["Al", 0.8978, 0.4538, 0.307], ["Al", 0.1449, 0.9593, 0.441], ["Al", 0.6505, 0.3623, 0.6231], ["N", 0.4364, 0.0427, 0.7975], ["O", 0.3614, 0.7918, 0.8721], ["O", 0.13, 0.034, 0.1876], ["N", 0.6026, 0.5878, 0.0295], ["B", 0.7816, 0.2092, 0.9923], ["O", 0.7403, 0.4367, 0.5394], ["O", 0.2955, 0.9432, 0.3526], ["N", 0.9439, 0.6549, 0.9562], ["N", 0.6434, 0.3917, 0.09], ["Al", 0.6102, 0.8029, 0.2831], ["B", 0.0684, 0.2705, 0.7085], ["O", 0.9638, 0.9747, 0.8446], ["Al", 0.2382, 0.8492, 0.9675], ["B", 0.5531, 0.6897, 0.0638], ["O", 0.1949, 0.3214, 0.3986], ["Al", 0.067, 0.2472, 0.4627], ["B", 0.834, 0.8336, 0.2531], ["O", 0.8933, 0.9987, 0.0847], ["B", 0.1819, 0.393, 0.6355], ["O", 0.6169, 0.7836, 0.1138], ["B", 0.363, 0.5258, 0.1335], ["N", 0.2877, 0.5946, 0.1843], ["O", 0.5851, 0.1029, 0.4746], ["N", 0.8433, 0.5674, 0.4091], ["O", 0.4036, 0.3099, 0.955], ["O", 0.1074, 0.8632, 0.3241], ["O", 0.7477, 0.1681, 0.0919], ["O", 0.8164, 0.1312, 0.9033], ["N", 0.9219, 0.4903, 0.8269], ["O", 0.678, 0.5131, 0.8507], ["Al", 0.2121, 0.9172, 0.2334], ["Al", 0.4448, 0.9114, 0.8728], ["Al", 0.6795, 0.3783, 0.2432], ["O", 0.017, 0.3834, 0.3739], ["B", 0.9156, 0.6351, 0.4932], ["B", 0.8824, 0.9326, 0.7662], ["O", 0.9368, 0.5125, 0.1744], ["B", 0.5057, 0.1239, 0.7442], ["O", 0.424, 0.4885, 0.879], ["O", 0.5408, 0.447, 0.6896], ["N", 0.7953, 0.3197, 0.9582], ["O", 0.4501, 0.7715, 0.2896], ["O", 0.8687, 0.8319, 0.9555], ["O", 0.0672, 0.6997, 0.7024], ["Al", 0.7672, 0.0376, 0.1642], ["B", 0.7493, 0.6017, 0.3297], ["B", 0.7055, 0.5819, 0.9552], ["B", 0.333, 0.0702, 0.8648]]}, "run_times": ["r²SCAN and HSE06 on the channel's crystal in our DFT code (8 atoms): 8 s on 16 vCPUs (Intel Xeon).", "melt, quench and vibrations of the glass with PET-MAD, 6 runs (134 atoms): 3,518 to 6,356 s each on 4 vCPUs (AMD EPYC).", "r²SCAN relaxation of the glass in our DFT code, 6 runs (134 atoms): 129 to 418 s each on 16 vCPUs (AMD EPYC, Intel Xeon).", "levels of the glass in our DFT code, once with HSE06 and twice with dielectric-dependent PBE0, 6 runs (134 atoms): 173 to 423 s each on 16 vCPUs (AMD EPYC, Intel Xeon).", "melt and quench of the insulator on the channel with PET-MAD, 10 runs (303 atoms): 1,075 to 1,946 s each on 16 vCPUs (AMD EPYC, Intel Xeon).", "r²SCAN relaxation of the stack in our DFT code, 10 runs (399 atoms): 224 to 490 s each on 16 vCPUs (Intel Xeon)."]}